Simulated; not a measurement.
{"formula": "K2TlBSe3", "space_group": "P2_1/m", "property": "electric field gradients and quadrupole couplings", "method": {"name": "r²SCAN+rVV10", "program": "dft", "known_error": "In our tests on 74 crystals, 83 quadrupole couplings of various elements lay typically 10% from the measured ones, and within 25% four times in five, though small ones can be far off."}, "notes": ["The gradients are for atoms at rest. Vzz is the tensor's principal value of largest size. A coupling is the size of eQVzz/h, for the isotope's tabulated quadrupole moment Q (Stone, IAEA, INDC(NDS)-0833, 2021). A site's number counts its element's sites in the structure's order.", "Spin–orbit coupling is left out, which can move the gradients at and beside Tl. In our tests it moved some heavy elements' by next to nothing, and Bi's in Bi₂Se₃ by over half.", "We haven't compared a gradient at Tl with measurement, so the known error doesn't cover it.", "The remaining notes are on the crystal's structure and ground state.", "The gap in r²SCAN+rVV10 is typically 20 to 30% too narrow, by our tests."], "caution": "Some of these results are doubtful; see the notes after them.", "values": {"sites": {"K": {"Vzz_1e21_V_per_m2": -1.07, "asymmetry": 0.82, "isotope": "39K", "quadrupole_coupling_size_MHz": 1.55, "highest_NQR_line_MHz": 0.86}, "Tl": {"Vzz_1e21_V_per_m2": -17.1, "asymmetry": 0.74}, "B": {"Vzz_1e21_V_per_m2": 2.29, "asymmetry": 0.03, "Vzz_axis": "at 90° to its shortest bond (to Se)", "isotope": "11B", "quadrupole_coupling_size_MHz": 2.25, "highest_NQR_line_MHz": 1.13}, "Se1": {"Vzz_1e21_V_per_m2": -23.5, "asymmetry": 0.68}, "Se2": {"Vzz_1e21_V_per_m2": 18.3, "asymmetry": 0.52}}}, "structure": {"cell": {"a": 5.594, "b": 10.957, "c": 6.619, "beta": 96.46}, "sites": [["K", "4f", 0.2244, 0.0486, 0.316], ["Tl", "2e", 0.7147, 0.25, 0.9882], ["B", "2e", 0.1423, 0.25, 0.7218], ["Se", "2e", 0.8544, 0.25, 0.5231], ["Se", "4f", 0.2858, 0.095, 0.8259]], "relaxed_in": "r²SCAN+rVV10", "starting_structure": "a calculated one, made by putting other elements into a structure from the Materials Project or the Crystallography Open Database and relaxing it with the learned potential PET-OMat"}, "ground_state": {"method": "r²SCAN+rVV10", "program": "dft", "energy_above_hull_meV_per_atom": 13, "magnetic_order": "none"}, "notes_on_the_results": {"notes": ["By Löwdin's projections, B's p orbital along the axis of Vzz holds 0.63 electrons, and the two across it 0.84 each on average. These counts move charge from anions to cations, so they compare only between sites with like neighbours, and to about 0.03 electron. In our tests such counts followed large changes of a gradient, but not always those of about 10%.", "Where the asymmetry is near 1, Vzz's sign and axis say little."]}, "run_times": {"this_property": ["r²SCAN+rVV10 single point with electric field gradients (14 atoms, 108 k-points): 16 s on 16 vCPUs (Intel Xeon).", "r²SCAN+rVV10 single point (14 atoms, 108 k-points): 17 s on 16 vCPUs (Intel Xeon).", "Together these used 8.8 vCPU-minutes."]}}